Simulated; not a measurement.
{"formula": "K2Cd(SeO3)2", "space_group": "R-3m", "property": "doping limits", "method": {"name": "r²SCAN supercells of the charged native defects, at one k-point, corrected for their size, and set against HSE06's band edges", "program": "VASP 6.6.1, with our DFT code for the band edges and the permittivity, and pydefect 0.10.1 for the correction", "known_error": "Where two crystals' limits differed by 0.75 eV or more, the one with the lower value had reached the higher measured carrier density in 26 of 26 p-type pairs, mostly against three oxides, and 36 of 47 n-type ones, and in wide gaps the limits can be too hopeful by 0.7 eV or more."}, "notes": ["The limits are from vacancies of K, Cd, Se and O; the vacancy of a whole SeO₃ ion; interstitial K, Cd, Se and O; the antisites O on K, O on Cd, O on Se, K on O, Cd on O, Cd on K, Se on O, Se on K, Se on Cd, K on Cd, K on Se and Cd on Se. Net charges are in brackets, with any spin. With its electrons paired, each is taken at its usual charges, or, if it has none, at growing charges of both signs, up to one that is too great for it, and beyond 4 only as far as its ions' full charges lead. Unpaired electrons are tried where one of those states has a level for them. A listed state needn't be the defect's stable one anywhere in the gap, and at a high charge may include carriers that the host traps beside it. No molecular ion was calculated as an interstitial. The supercell has 66 atoms, and its images lie 10.7 Å apart. There, at one mean-value k-point, away from Γ, VASP relaxed 104 defect structures with PBEsol, and then, with r²SCAN, each defect's best at each charge that it held. A relaxation stops, often at its first step in the second functional, once it is predicted to gain under 4 meV more in the first or 8 meV in the second, and that gain is counted. One that runs out of steps may have up to 50 meV left. The size correction (after Kumagai and Oba) uses a static permittivity of 5.0 to 10.4 by axis.", "A limit is the Fermi level at which the first of these native defects costs nothing, and says nothing of whether a dopant dissolves or is shallow.", "The remaining notes are on the crystal's structure and ground state.", "The gap in r²SCAN is typically 20 to 30% too narrow, by our tests."], "caution": "Some of these results are doubtful; see the notes after them.", "values": {"host_band_gap_eV": 5.47, "p_type_limit_above_valence_band_eV": null, "n_type_limit_below_conduction_band_eV": 2.15, "growth_for_these_limits": "the best for each doping"}, "structure": {"cell": {"a": 5.699, "c": 18.914}, "sites": [["K", "6c", 0, 0, 0.196], ["Cd", "3a", 0, 0, 0], ["Se", "6c", 0, 0, 0.3762], ["O", "18h", 0.1561, 0.8439, 0.5861]], "relaxed_in": "r²SCAN", "starting_structure": "a measured one from the Crystallography Open Database"}, "ground_state": {"method": "r²SCAN", "program": "our DFT code", "energy_above_hull_meV_per_atom": 0, "magnetic_order": "none"}, "notes_on_the_results": {"notes": ["Aligned by the mean electrostatic potential, HSE06's valence-band top lies 0.63 eV below r²SCAN's, and its conduction-band bottom 0.37 eV above r²SCAN's, whose gap is 4.46 eV with the supercell's settings. The chemical potentials are bounded by the crystal's competing phases, calculated in our DFT code with r²SCAN at 0 K, and by O₂ at 1000 K and 1 bar, with free energies from CODATA and the NIST-JANAF tables. Any lower form of its own formula is ignored.", "p-type limit: not settled, since the whole cell rearranged around Se on K (3+), which might pin first. The structures that did settle put it at 0.72 eV or more, counted from the valence-band top into the gap. With the Fermi level at that value, Se on Cd (2+) and the SeO₃ vacancy (2+) cost nothing. This is with chemical potentials, counted from the elements at 0 K, of −3.17 eV for K, −2.00 eV for Cd, −0.30 eV for Se and −1.10 eV for O, in equilibrium with O₂ gas at 1000 K and 1 bar and solid CdSeO₃ from the Materials Project.", "In that growth, with the Fermi level at the valence-band top, the formation energies, in the order in which the donors would pin it, are −1.44 eV for Se on Cd (2+), −1.44 eV for the SeO₃ vacancy (2+), −0.44 eV for the O vacancy (+, spin 1/2), −0.43 eV for Cd on K (+), −1.27 eV for Se on Cd (3+, spin 1/2), −1.29 eV for Se on Cd (4+), −0.62 eV for interstitial Cd (2+), −0.61 eV for the O vacancy (2+), −0.60 eV for K on O (3+), −0.49 eV for interstitial Se (4+), −0.11 eV for Cd on O (4+), 0.00 eV for Se on O (2+), 0.40 eV for Cd on O (3+, spin 1/2), 0.42 eV for K on O (2+, spin 1/2), 1.15 eV for Cd on O (2+), 0.64 eV for Se on Cd (+, spin 1/2), 0.80 eV for interstitial K (+), 1.32 eV for Se on O (+, spin 1/2), 2.02 eV for K on O (+), 2.06 eV for the SeO₃ vacancy (+, spin 1/2), 2.82 eV for interstitial Cd (+, spin 1/2), 3.35 eV for O on K (+), 3.47 eV for Cd on O (+, spin 1/2) and 5.85 eV for O on Se (+, spin 1/2). Where a defect costs more at a greater charge, by these energies it never takes that charge with the Fermi level in the gap. For interstitial Se (3+), a lower form of Cd on O (4+), Se on O (4+), Se on O (6+) and Se on K (5+) there is only a rough estimate from PBEsol, by which each would pin the Fermi level later. Se on Cd (2+) has 6 O at 2.06 to 2.10 Å, where Cd had 6 O at 2.32 Å.", "n-type limit: 2.15 eV, counted from the conduction-band bottom into the gap. With the Fermi level there, the K vacancy (−) costs nothing. This is in the growth that favours n-type doping most, with chemical potentials, counted from the elements at 0 K, of −2.39 eV for K, −1.05 eV for Cd, −0.48 eV for Se and −1.46 eV for O, in equilibrium with solid K₂SeO₃ (structure by analogy), solid CdO from the Materials Project and solid CdSe from the Materials Project. The limit depends on how stable solid K₂SeO₃ really is, for which only a predicted structure was used.", "In that growth, with the Fermi level at the conduction-band bottom, the formation energies, in the order in which the acceptors would pin it, are −2.15 eV for the K vacancy (−), −2.06 eV for K on Cd (−), −3.70 eV for the Cd vacancy (2−), −1.10 eV for O on K (−), −2.07 eV for interstitial O (2−), −1.95 eV for O on K (2−, spin 1/2), −1.50 eV for K on Cd (2−, spin 1/2), −0.69 eV for Cd on Se (2−), −0.16 eV for interstitial O (−, spin 1/2), 0.97 eV for O on Se (4−), 0.65 eV for Se on O (2−), 1.65 eV for O on Se (3−, spin 1/2), 1.01 eV for the Cd vacancy (−, spin 1/2), 2.24 eV for O on Cd (2−), 2.28 eV for O on Se (2−), 1.22 eV for Se on O (−, spin 1/2), 3.30 eV for K on O (2−, spin 1/2), 1.67 eV for Cd on Se (−, spin 1/2), 3.76 eV for K on O (−) and 3.81 eV for O on Se (−, spin 1/2). Where a defect costs more at a greater charge, by these energies it never takes that charge with the Fermi level in the gap. For the Se vacancy (4−), O on K (3−), a lower form of O on Cd (2−), O on Cd (4−), O on Cd (−), O on Cd (3−), a lower form of O on Se (4−), K on O (3−), K on Se (3−), Cd on O (2−), Cd on O (4−) and Se on O (4−) there is only a rough estimate from PBEsol, by which each would pin the Fermi level later. Around the K vacancy (−), its 9 nearest O (at first 2.80 to 3.05 Å away) move about 0.1 Å outwards, and its nearest Se (at first 3.41 Å away) moves about 0.05 Å inwards.", "HSE06 often falls short in a gap this wide. DD-RSH-CAM, a hybrid whose exact exchange follows the crystal's screening in r²SCAN, puts the band edges 7.6 eV apart, by our DFT code and without spin–orbit coupling. In oxides that is often 0.5 eV or more too wide. With its edges in place of HSE06's, the same defects would give an n-type limit of 2.96 eV. In our tests on four oxides and nitrides, published n-type limits lay within about 0.2 eV of DD-RSH-CAM's, and three p-type ones between the two hybrids'.", "Interstitial Se (6+), interstitial Se (5+), O on K (3+), O on K (2+), O on Cd (2+), O on Cd (+) and O on Se (2+) are left out, since each doesn't hold that charge here, and takes electrons from the valence band or from distant atoms. O on Se (6−) is left out, since it doesn't hold that charge here, and gives electrons to the conduction band or to distant atoms. Whether a defect holds a charge was tested only in PBEsol or r²SCAN, so a state that is left out might be held with the Fermi level between r²SCAN's band edge and HSE06's. One of the runs for O on Cd (4−) gave no usable energy, so a cheaper form may have been missed. A hole or an electron in a wide orbital that is made of a band's own states is taken to move with that band's edge from r²SCAN to HSE06. The formation energies above include that change, which is 0.63 eV for the Cd vacancy (−, spin 1/2) and 0.37 eV for K on Cd (2−, spin 1/2)."]}, "run_times": {"this_property": ["Our DFT code, r²SCAN single point (11 atoms, 4×4×4 k-mesh): 6 s on 4 vCPUs (Intel Xeon).", "Our DFT code, HSE06 single point with band energies (11 atoms, 36 k-points, bands at 3 k-points): 32 s on 16 vCPUs (Intel Xeon).", "Our DFT code, r²SCAN single point with band energies (11 atoms, 100 k-points, bands at 4 k-points): 9 s on 4 vCPUs (Intel Xeon).", "Our DFT code, r²SCAN DFPT Γ-point phonons, permittivity and Born charges with their ground state (11 atoms, 4×4×4 k-mesh, further k-points of its own for the field's response): 27 s on 16 vCPUs (Intel Xeon).", "pydefect, finite-size charge corrections, 147 runs: 2 to 4 s each on 4 vCPUs, summing to 5.3 min.", "Our DFT code, r²SCAN DFPT permittivity and Born charges with their ground state (11 atoms, 4×4×4 k-mesh, further k-points of its own for the field's response): 10 s on 16 vCPUs (Intel Xeon).", "Our DFT code, RPA@r²SCAN dielectric matrix at one q-point with its ground state (11 atoms, 4 k-points, 740 empty bands, 150 eV screening cutoff): 10 s on 16 vCPUs (Intel Xeon).", "Our DFT code, DD-RSH-CAM single point (11 atoms, 36 k-points): 19 s on 16 vCPUs (Intel Xeon).", "Our DFT code, DD-RSH-CAM's screened stand-in single point with band energies (11 atoms, 36 k-points, bands at 3 k-points): 37 s on 16 vCPUs (Intel Xeon).", "Its runs, timed or not, include those on the perfect crystal, and any on an element, but not those behind its hull of competing phases."]}}